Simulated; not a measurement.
{"formula": "Na2Be4(B2O5)(BO3)2", "space_group": "P1", "property": "relaxed structure and ground state", "method": {"name": "LDA", "program": "dft", "in_general": "The crystal is relaxed with density functional theory in a plane-wave PAW code, using LDA, the local density approximation, with spin. DFT starts from a learned potential's guess (PET-MAD or PET-OMat) where that lies near the starting structure, and from the starting structure too where the guess goes far. A few collinear magnetic orders are tried wherever a moment survives, and the relaxation keeps the starting symmetry unless such an order lowers it. All this is at 0 K, for perfectly ordered crystals, without zero-point energy, spin–orbit coupling, a Hubbard U or long-range dispersion forces.", "caveats": ["Its PAW files were made for PBE, and in tests two programs' LDA formation energies typically differed by 0.01 eV per atom, and by 0.02 in oxides."]}, "values": {"volume_Å3_per_atom": 9.25, "density_g_per_cm3": 2.58, "formation_energy_eV_per_atom": -2.787, "band_gap_eV": 4.97, "least_direct_gap_eV": 4.97, "magnetic_order": "none"}, "structure": {"cell": {"a": 8.76, "b": 12.558, "c": 15.083, "alpha": 90.02, "beta": 89.98, "gamma": 69.48}, "sites": [["Na", "1a", 0, 0, 0], ["Na", "1a", -0.0021, 0.504, 0.6612], ["Na", "1a", 0.0244, 0.4304, 0.2061], ["Na", "1a", 0.028, 0.9504, 0.5336], ["Na", "1a", 0.1095, 0.5439, 0.9028], ["Na", "1a", 0.1221, 0.9859, 0.762], ["Na", "1a", 0.1278, 0.4659, 0.4383], ["Na", "1a", 0.1836, 0.906, 0.2997], ["Na", "1a", 0.475, 0.0305, 0.798], ["Na", "1a", 0.5222, 0.4841, 0.9385], ["Na", "1a", 0.5252, 0.9612, 0.2606], ["Na", "1a", 0.5278, 0.4116, 0.4039], ["Na", "1a", 0.6228, 0.0017, 0.0396], ["Na", "1a", 0.622, 0.5137, 0.7012], ["Na", "1a", 0.6466, 0.9587, 0.5082], ["Na", "1a", 0.6573, 0.4365, 0.1601], ["Be", "1a", 0.0349, 0.7942, 0.8879], ["Be", "1a", 0.0352, 0.2622, 0.062], ["Be", "1a", 0.045, 0.2719, 0.5519], ["Be", "1a", 0.0651, 0.7367, 0.3938], ["Be", "1a", 0.0967, 0.1873, 0.8899], ["Be", "1a", 0.1026, 0.6883, 0.0557], ["Be", "1a", 0.1064, 0.1483, 0.3977], ["Be", "1a", 0.1123, 0.6573, 0.563], ["Be", "1a", 0.2887, 0.2979, 0.8077], ["Be", "1a", 0.3011, 0.7761, 0.6375], ["Be", "1a", 0.3087, 0.2514, 0.3099], ["Be", "1a", 0.3154, 0.7687, 0.1474], ["Be", "1a", 0.3306, 0.1818, 0.647], ["Be", "1a", 0.3351, 0.7009, 0.8098], ["Be", "1a", 0.3338, 0.1771, 0.1379], ["Be", "1a", 0.3606, 0.6486, 0.3035], ["Be", "1a", 0.5328, 0.2803, 0.0633], ["Be", "1a", 0.5405, 0.7905, 0.8983], ["Be", "1a", 0.5458, 0.2508, 0.5557], ["Be", "1a", 0.5519, 0.7537, 0.3902], ["Be", "1a", 0.5889, 0.1922, 0.8963], ["Be", "1a", 0.6061, 0.6683, 0.0524], ["Be", "1a", 0.6107, 0.6778, 0.5619], ["Be", "1a", 0.6183, 0.1445, 0.3885], ["Be", "1a", 0.79, 0.2928, 0.8112], ["Be", "1a", 0.8073, 0.7606, 0.148], ["Be", "1a", 0.8076, 0.7858, 0.6385], ["Be", "1a", 0.8154, 0.25, 0.3066], ["Be", "1a", 0.8291, 0.6979, 0.8058], ["Be", "1a", 0.8345, 0.1641, 0.1388], ["Be", "1a", 0.836, 0.1897, 0.6478], ["Be", "1a", 0.8564, 0.6521, 0.3132], ["B", "1a", 0.0604, 0.2405, 0.7247], ["B", "1a", 0.0726, 0.725, 0.7256], ["B", "1a", 0.0785, 0.1923, 0.2262], ["B", "1a", 0.084, 0.7066, 0.2253], ["B", "1a", 0.3015, 0.2468, 0.9755], ["B", "1a", 0.304, 0.4832, 0.0929], ["B", "1a", 0.3119, 0.7476, 0.9773], ["B", "1a", 0.3159, 0.9855, 0.9397], ["B", "1a", 0.3173, 0.4573, 0.2613], ["B", "1a", 0.3218, 0.9703, 0.1095], ["B", "1a", 0.3284, 0.9786, 0.6087], ["B", "1a", 0.3319, 0.2, 0.4753], ["B", "1a", 0.3356, 0.7037, 0.4759], ["B", "1a", 0.3402, 0.9563, 0.4396], ["B", "1a", 0.3476, 0.4875, 0.7659], ["B", "1a", 0.3487, 0.4553, 0.5943], ["B", "1a", 0.5644, 0.7482, 0.7255], ["B", "1a", 0.5658, 0.229, 0.7271], ["B", "1a", 0.5739, 0.2045, 0.2248], ["B", "1a", 0.5912, 0.6908, 0.2241], ["B", "1a", 0.7998, -0.0058, 0.8505], ["B", "1a", 0.8074, 0.2377, 0.9762], ["B", "1a", 0.8173, 0.7389, 0.9761], ["B", "1a", 0.8163, 0.4712, 0.5178], ["B", "1a", 0.8182, 0.2189, 0.4751], ["B", "1a", 0.8196, 0.9879, 0.6818], ["B", "1a", 0.8205, 0.4531, 0.3521], ["B", "1a", 0.827, 0.7186, 0.4746], ["B", "1a", 0.8348, 0.9606, 0.1818], ["B", "1a", 0.8401, 0.4889, 0.8474], ["B", "1a", 0.8421, 0.4683, 0.0166], ["B", "1a", 0.8692, 0.945, 0.3514], ["O", "1a", 0.0043, 0.7121, 0.1473], ["O", "1a", 0.0109, 0.1745, 0.3036], ["O", "1a", 0.0167, 0.6877, 0.303], ["O", "1a", 0.1848, 0.0167, 0.4168], ["O", "1a", 0.1994, 0.5264, 0.5702], ["O", "1a", 0.2066, 0.2569, 0.7242], ["O", "1a", 0.2075, 0.5596, 0.0356], ["O", "1a", 0.2149, 0.7459, 0.7244], ["O", "1a", 0.2117, 0.0579, 0.882], ["O", "1a", 0.2169, 0.2199, 0.2255], ["O", "1a", 0.2178, 0.2615, 0.8978], ["O", "1a", 0.2271, 0.2385, 0.0532], ["O", "1a", 0.2314, 0.7223, 0.2282], ["O", "1a", 0.2302, 0.7581, 0.8983], ["O", "1a", 0.231, 0.7555, 0.0556], ["O", "1a", 0.2452, 0.7209, 0.5521], ["O", "1a", 0.2442, 0.2226, 0.5521], ["O", "1a", 0.2443, 0.4752, 0.1779], ["O", "1a", 0.249, 0.2054, 0.3974], ["O", "1a", 0.2476, 0.9085, 0.6312], ["O", "1a", 0.2631, 0.428, 0.8034], ["O", "1a", 0.259, 0.9736, 0.024], ["O", "1a", 0.2637, 0.6911, 0.3981], ["O", "1a", 0.2865, 0.382, 0.317], ["O", "1a", 0.3069, 0.8942, 0.1686], ["O", "1a", 0.3505, 0.0537, 0.6666], ["O", "1a", 0.3887, 0.5669, 0.8119], ["O", "1a", 0.3969, 0.0445, 0.1312], ["O", "1a", 0.3951, 0.9704, 0.5238], ["O", "1a", 0.4064, 0.4629, 0.6795], ["O", "1a", 0.4114, 0.5174, 0.2865], ["O", "1a", 0.4468, 0.8854, 0.3817], ["O", "1a", 0.4449, 0.379, 0.5368], ["O", "1a", 0.4562, 0.4128, 0.0705], ["O", "1a", 0.4628, 0.2348, 0.9772], ["O", "1a", 0.4701, 0.9223, 0.9162], ["O", "1a", 0.4758, 0.7247, 0.9745], ["O", "1a", 0.483, 0.7521, 0.8033], ["O", "1a", 0.487, 0.2232, 0.805], ["O", "1a", 0.4915, 0.7024, 0.477], ["O", "1a", 0.4895, 0.217, 0.1477], ["O", "1a", 0.4976, 0.1764, 0.4758], ["O", "1a", 0.4993, 0.2087, 0.6499], ["O", "1a", 0.4999, 0.721, 0.6496], ["O", "1a", 0.5062, 0.1816, 0.3006], ["O", "1a", 0.5112, 0.6903, 0.1466], ["O", "1a", 0.5159, 0.6893, 0.3031], ["O", "1a", 0.6888, 0.5371, 0.0363], ["O", "1a", 0.6954, 0.0618, 0.9104], ["O", "1a", 0.7069, 0.2524, 0.7268], ["O", "1a", 0.7107, 0.7641, 0.7242], ["O", "1a", 0.723, 0.216, 0.225], ["O", "1a", 0.7173, 0.2594, 0.9006], ["O", "1a", 0.7249, 0.0149, 0.3839], ["O", "1a", 0.7261, 0.5502, 0.5758], ["O", "1a", 0.7312, 0.2393, 0.0554], ["O", "1a", 0.735, 0.75, 0.55], ["O", "1a", 0.7352, 0.2229, 0.3968], ["O", "1a", 0.7369, 0.7452, 0.8978], ["O", "1a", 0.7397, 0.2217, 0.5533], ["O", "1a", 0.7424, 0.7311, 0.0536], ["O", "1a", 0.7458, 0.6933, 0.2243], ["O", "1a", 0.7434, -0.0027, 0.7641], ["O", "1a", 0.7482, 0.7231, 0.3961], ["O", "1a", 0.7455, 0.8939, 0.1641], ["O", "1a", 0.7506, 0.4581, 0.4358], ["O", "1a", 0.7568, 0.4238, 0.8178], ["O", "1a", 0.7985, 0.3793, 0.2922], ["O", "1a", 0.8096, 0.9092, 0.6235], ["O", "1a", 0.8475, 0.0371, 0.1215], ["O", "1a", 0.8685, 0.5663, 0.7934], ["O", "1a", 0.9028, 0.0571, 0.6614], ["O", "1a", 0.9055, 0.4763, 0.9329], ["O", "1a", 0.9076, 0.5204, 0.332], ["O", "1a", 0.9122, 0.9518, 0.2631], ["O", "1a", 0.9307, 0.3914, 0.0765], ["O", "1a", 0.9534, 0.9256, 0.8722], ["O", "1a", 0.9712, 0.4043, 0.5375], ["O", "1a", 0.9728, 0.7412, 0.975], ["O", "1a", 0.9728, 0.2116, 0.9749], ["O", "1a", 0.9777, 0.2086, 0.4749], ["O", "1a", 0.983, 0.8696, 0.4031], ["O", "1a", 0.9834, 0.2389, 0.6467], ["O", "1a", 0.9881, 0.2256, 0.802], ["O", "1a", 0.9937, 0.683, 0.4763], ["O", "1a", 0.9975, 0.7246, 0.8047], ["O", "1a", 1.0013, 0.7041, 0.6501], ["O", "1a", 1.0034, 0.1902, 0.1471]], "relaxed_in": "LDA", "starting_structure": "a measured one from the Crystallography Open Database", "before_relaxation": {"space_group": "P1", "cell": {"a": 8.844, "b": 12.735, "c": 15.25, "alpha": 89.93, "beta": 89.99, "gamma": 69.72}, "sites": [["Na", "1a", 0, 0, 0], ["Na", "1a", 0.0025, 0.5098, 0.6592], ["Na", "1a", 0.0174, 0.4469, 0.1992], ["Na", "1a", 0.0224, 0.9625, 0.5289], ["Na", "1a", 0.1113, 0.5504, 0.8976], ["Na", "1a", 0.1203, 0.9934, 0.7582], ["Na", "1a", 0.124, 0.4772, 0.4324], ["Na", "1a", 0.1764, 0.9208, 0.2933], ["Na", "1a", 0.472, 0.0388, 0.7917], ["Na", "1a", 0.5167, 0.4963, 0.934], ["Na", "1a", 0.5195, 0.9737, 0.256], ["Na", "1a", 0.5231, 0.4264, 0.3996], ["Na", "1a", 0.6191, 0.0129, 0.0351], ["Na", "1a", 0.6266, 0.5157, 0.694], ["Na", "1a", 0.6404, 0.9753, 0.5073], ["Na", "1a", 0.6527, 0.4481, 0.1559], ["Be", "1a", 0.0294, 0.8028, 0.8827], ["Be", "1a", 0.0321, 0.2748, 0.0568], ["Be", "1a", 0.0405, 0.2827, 0.5473], ["Be", "1a", 0.0571, 0.751, 0.3886], ["Be", "1a", 0.0942, 0.1981, 0.8851], ["Be", "1a", 0.1, 0.6957, 0.051], ["Be", "1a", 0.1042, 0.1602, 0.3929], ["Be", "1a", 0.1083, 0.6684, 0.5578], ["Be", "1a", 0.2859, 0.3081, 0.802], ["Be", "1a", 0.2971, 0.7875, 0.6321], ["Be", "1a", 0.3056, 0.2641, 0.3047], ["Be", "1a", 0.3092, 0.7814, 0.1414], ["Be", "1a", 0.3294, 0.1906, 0.6412], ["Be", "1a", 0.3289, 0.7095, 0.8042], ["Be", "1a", 0.3299, 0.1873, 0.1324], ["Be", "1a", 0.3536, 0.662, 0.2982], ["Be", "1a", 0.5298, 0.2902, 0.0581], ["Be", "1a", 0.5354, 0.7984, 0.8928], ["Be", "1a", 0.5425, 0.2648, 0.5514], ["Be", "1a", 0.5459, 0.7662, 0.3854], ["Be", "1a", 0.5873, 0.201, 0.8906], ["Be", "1a", 0.6022, 0.6788, 0.0479], ["Be", "1a", 0.6065, 0.6871, 0.557], ["Be", "1a", 0.6148, 0.1574, 0.3841], ["Be", "1a", 0.7879, 0.3041, 0.8077], ["Be", "1a", 0.8017, 0.7743, 0.1429], ["Be", "1a", 0.8032, 0.7953, 0.6339], ["Be", "1a", 0.8116, 0.2641, 0.302], ["Be", "1a", 0.8241, 0.706, 0.8007], ["Be", "1a", 0.8313, 0.1758, 0.1346], ["Be", "1a", 0.8325, 0.1986, 0.643], ["Be", "1a", 0.8495, 0.6652, 0.3087], ["B", "1a", 0.0581, 0.2491, 0.7201], ["B", "1a", 0.0668, 0.736, 0.7201], ["B", "1a", 0.0751, 0.2052, 0.2217], ["B", "1a", 0.0776, 0.719, 0.2201], ["B", "1a", 0.2983, 0.2576, 0.9704], ["B", "1a", 0.3018, 0.4925, 0.0885], ["B", "1a", 0.3069, 0.7564, 0.9718], ["B", "1a", 0.3118, 0.9954, 0.9335], ["B", "1a", 0.3141, 0.4692, 0.2566], ["B", "1a", 0.3169, 0.982, 0.1032], ["B", "1a", 0.3259, 0.9886, 0.6025], ["B", "1a", 0.3265, 0.2142, 0.4708], ["B", "1a", 0.3291, 0.7163, 0.4704], ["B", "1a", 0.3363, 0.9676, 0.4331], ["B", "1a", 0.3386, 0.4991, 0.7599], ["B", "1a", 0.3451, 0.4696, 0.5889], ["B", "1a", 0.56, 0.7553, 0.7199], ["B", "1a", 0.5625, 0.241, 0.722], ["B", "1a", 0.5708, 0.2164, 0.22], ["B", "1a", 0.585, 0.7037, 0.2192], ["B", "1a", 0.7959, 0.003, 0.8471], ["B", "1a", 0.8056, 0.2468, 0.9714], ["B", "1a", 0.8122, 0.749, 0.9709], ["B", "1a", 0.8126, 0.482, 0.5125], ["B", "1a", 0.8151, 0.2298, 0.4704], ["B", "1a", 0.8161, 0.9964, 0.678], ["B", "1a", 0.8167, 0.4661, 0.3471], ["B", "1a", 0.8209, 0.7303, 0.4698], ["B", "1a", 0.83, 0.973, 0.179], ["B", "1a", 0.8353, 0.499, 0.8435], ["B", "1a", 0.8389, 0.4804, 0.0116], ["B", "1a", 0.8614, 0.9582, 0.3486], ["O", "1a", 0, 0.7215, 0.1423], ["O", "1a", 0.0072, 0.1879, 0.2985], ["O", "1a", 0.0105, 0.701, 0.2976], ["O", "1a", 0.1843, 0.0297, 0.4107], ["O", "1a", 0.1979, 0.5389, 0.5634], ["O", "1a", 0.2043, 0.2634, 0.7195], ["O", "1a", 0.2068, 0.5687, 0.0318], ["O", "1a", 0.2081, 0.7584, 0.719], ["O", "1a", 0.2094, 0.0693, 0.8768], ["O", "1a", 0.2144, 0.2308, 0.2205], ["O", "1a", 0.2153, 0.273, 0.893], ["O", "1a", 0.2244, 0.2505, 0.0481], ["O", "1a", 0.2242, 0.735, 0.2226], ["O", "1a", 0.2254, 0.768, 0.8933], ["O", "1a", 0.2256, 0.7662, 0.0497], ["O", "1a", 0.2391, 0.735, 0.5465], ["O", "1a", 0.2398, 0.2351, 0.5467], ["O", "1a", 0.2416, 0.4859, 0.1728], ["O", "1a", 0.2447, 0.2201, 0.3927], ["O", "1a", 0.2468, 0.9201, 0.6258], ["O", "1a", 0.2545, 0.4376, 0.7924], ["O", "1a", 0.2555, 0.9848, 0.0178], ["O", "1a", 0.2571, 0.7049, 0.3931], ["O", "1a", 0.285, 0.3937, 0.311], ["O", "1a", 0.2996, 0.9064, 0.1613], ["O", "1a", 0.3532, 0.0625, 0.658], ["O", "1a", 0.3751, 0.5769, 0.8082], ["O", "1a", 0.3909, 0.0552, 0.1254], ["O", "1a", 0.3922, 0.9803, 0.5174], ["O", "1a", 0.4007, 0.4792, 0.6742], ["O", "1a", 0.4037, 0.5311, 0.2819], ["O", "1a", 0.4402, 0.8964, 0.3763], ["O", "1a", 0.4438, 0.3934, 0.5339], ["O", "1a", 0.452, 0.4222, 0.0659], ["O", "1a", 0.46, 0.2443, 0.972], ["O", "1a", 0.4625, 0.9301, 0.9092], ["O", "1a", 0.4704, 0.7326, 0.9692], ["O", "1a", 0.4804, 0.7574, 0.7976], ["O", "1a", 0.4844, 0.235, 0.7996], ["O", "1a", 0.4855, 0.713, 0.4713], ["O", "1a", 0.4882, 0.2256, 0.1429], ["O", "1a", 0.4914, 0.1917, 0.4707], ["O", "1a", 0.4961, 0.2211, 0.645], ["O", "1a", 0.4957, 0.7302, 0.6441], ["O", "1a", 0.5042, 0.1928, 0.2956], ["O", "1a", 0.5056, 0.7025, 0.1416], ["O", "1a", 0.51, 0.7018, 0.2974], ["O", "1a", 0.6881, 0.5491, 0.0326], ["O", "1a", 0.69, 0.071, 0.9044], ["O", "1a", 0.7025, 0.2645, 0.7218], ["O", "1a", 0.7059, 0.7716, 0.7191], ["O", "1a", 0.7174, 0.2304, 0.22], ["O", "1a", 0.7169, 0.267, 0.8955], ["O", "1a", 0.72, 0.0286, 0.382], ["O", "1a", 0.722, 0.5607, 0.5693], ["O", "1a", 0.7288, 0.2491, 0.05], ["O", "1a", 0.7309, 0.7604, 0.5451], ["O", "1a", 0.7321, 0.2351, 0.3921], ["O", "1a", 0.7324, 0.755, 0.8931], ["O", "1a", 0.7364, 0.2334, 0.5482], ["O", "1a", 0.7355, 0.7455, 0.0484], ["O", "1a", 0.7384, 0.7074, 0.2192], ["O", "1a", 0.7413, 0.0055, 0.7604], ["O", "1a", 0.7425, 0.7351, 0.3914], ["O", "1a", 0.745, 0.9058, 0.1601], ["O", "1a", 0.7489, 0.4701, 0.4306], ["O", "1a", 0.753, 0.4337, 0.8154], ["O", "1a", 0.7941, 0.3926, 0.2882], ["O", "1a", 0.806, 0.9188, 0.6212], ["O", "1a", 0.8453, 0.0487, 0.1197], ["O", "1a", 0.8631, 0.5754, 0.7892], ["O", "1a", 0.8957, 0.0671, 0.6572], ["O", "1a", 0.9011, 0.4884, 0.9285], ["O", "1a", 0.9014, 0.5335, 0.3259], ["O", "1a", 0.903, 0.9671, 0.2608], ["O", "1a", 0.9279, 0.4038, 0.0701], ["O", "1a", 0.9465, 0.9344, 0.8699], ["O", "1a", 0.9655, 0.4145, 0.534], ["O", "1a", 0.9684, 0.7486, 0.9699], ["O", "1a", 0.9691, 0.2234, 0.9701], ["O", "1a", 0.9747, 0.2181, 0.4702], ["O", "1a", 0.9746, 0.883, 0.3982], ["O", "1a", 0.9812, 0.247, 0.6426], ["O", "1a", 0.9853, 0.236, 0.7972], ["O", "1a", 0.9874, 0.6957, 0.471], ["O", "1a", 0.9923, 0.7348, 0.799], ["O", "1a", 0.9978, 0.714, 0.645], ["O", "1a", 0.9995, 0.2037, 0.1427]]}}, "measured": ["The calculation began from the structure of COD 4121298 (Journal of the American Chemical Society, 2013, doi:10.1021/ja410543w)."], "notes_on_the_results": {"notes": ["Relaxed Na₂Be₄(B₂O₅)(BO₃)₂: space group P1, 168 atoms in the primitive cell, 9.25 Å³ per atom, 2.58 g/cm³", "Neighbours: Na1 has 9 O (3 at 2.21 to 2.24 and 6 at 2.61 to 3.27 Å) and 2 Be at 2.94 and 3.01 Å [2 more O at 3.36 to 3.37 Å]. Na2 has 7 O (5 at 2.29 to 2.59 and 2 at 3.06 to 3.15 Å) and 1 Be at 2.87 Å [3 more O at 3.38 to 3.48 Å]. Na3 and Na14 have 6 O (3 at 2.20 to 2.26 and 3 at 2.54 to 2.83 Å) [more O from 3.12 Å]. Na4 and Na7 have 6 O (5 at 2.29 to 2.63 and 1 at 2.86 to 3.00 Å) [more O from 3.13 Å]. Na5 has 7 O (3 at 2.19 to 2.28 and 4 at 2.58 to 2.91 Å) [1 more O at 3.22 Å]. Na6 has 7 O (4 at 2.28 to 2.51 and 3 at 2.83 to 2.89 Å) [1 more O at 3.27 Å]. Na8 has 6 O at 2.23 to 2.55 Å [1 more O at 2.94 Å]. Na9 has 6 O at 2.23 to 2.70 Å [2 more O at 3.19 to 3.22 Å]. Na10 has 7 O (3 at 2.29 to 2.34 and 4 at 2.65 to 2.97 Å) [3 more O at 3.31 to 3.40 Å]. Na11 has 6 O (3 at 2.27 to 2.33 and 3 at 2.72 to 2.79 Å) [2 more O at 3.29 to 3.35 Å]. Na12 has 5 O at 2.22 to 2.62 Å [1 more O at 2.82 Å]. Na13 has 6 O at 2.26 to 2.92 Å [1 more O at 3.02 Å]. Na15 has 5 O (3 at 2.17 to 2.20 and 2 at 2.54 to 2.63 Å) [1 more O at 2.95 Å]. Na16 has 8 O at 2.32 to 3.00 Å and 1 Be at 2.94 Å [3 more O at 3.49 to 3.56 Å]. Be1 to Be32 have 4 O at 1.55 to 1.67 Å [BeO₄ tetrahedron, angles 104 to 118°]. B1 to B32 have 3 O at 1.35 to 1.40 Å. O1 to O3, O11, O12, O14, O17, O19, O23, O38, O40, O41, O43, O47, O50, O51, O59 to O62, O64, O81, O83 and O88 have 1 B at 1.36 to 1.37 Å and 2 Be at 1.60 to 1.65 Å. O4, O25, O26, O31, O32, O36, O54, O55, O67 to O69 and O76 have 1 B at 1.35 to 1.36 Å, 1 Be at 1.57 to 1.59 Å and 2 Na (1 at 2.20 to 2.32 and 1 at 2.54 to 2.83 Å). O5, O9, O20, O28, O34, O48, O65, O72, O74, O78 and O82 have 1 B at 1.35 to 1.36 Å, 1 Be at 1.55 to 1.59 Å and 2 Na at 2.26 to 2.55 Å. O6 has 1 B at 1.37 Å, 2 Be at 1.62 and 1.65 Å and 2 Na at 3.15 and 3.19 Å. O7, O21 and O33 have 1 B at 1.35 Å, 1 Be at 1.57 to 1.58 Å and 2 Na (1 at 2.19 to 2.22 and 1 at 2.97 to 3.06 Å). O8, O10, O16, O42, O45, O52, O53, O56, O79, O80 and O84 to O86 have 1 B at 1.36 to 1.38 Å, 2 Be at 1.60 to 1.67 Å and 1 Na at 2.58 to 2.89 Å. O13, O39, O44, O57, O58 and O87 have 1 B at 1.37 to 1.38 Å, 2 Be at 1.61 to 1.66 Å and 1 Na at 2.43 to 2.56 Å. O15, O35, O37 and O46 have 1 B at 1.36 to 1.37 Å, 2 Be at 1.61 to 1.65 Å and 1 Na at 2.92 to 3.14 Å. O18, O22, O29, O30, O63, O66, O73 and O75 have 2 B at 1.39 to 1.40 Å (128 to 139° apart) and 1 Na at 2.17 to 2.31 Å. O24, O49 and O71 have 1 B at 1.35 to 1.36 Å, 1 Be at 1.58 to 1.59 Å and 3 Na (1 at 2.26 to 2.32 and 2 at 2.62 to 2.85 Å). O27 has 1 B at 1.36 Å, 1 Be at 1.58 Å and 3 Na (1 at 2.29, 1 at 2.54 and 1 at 2.91 Å). O70 and O77 have 1 B at 1.36 Å, 1 Be at 1.57 to 1.58 Å and 2 Na (1 at 2.22 to 2.24 and 1 at 2.49 to 2.51 Å). The shortest Be–Be distance is 2.70 Å, Na–B 2.71 Å, Na–Be 2.86 Å and Na–Na 3.27 Å.", "DFT ends in this structure both from the starting structure and from a learned potential's guess.", "Formation energy: −2.787 eV per atom, from bcc Na (space group Im-3m), hcp Be (space group P6_3/mmc), α-rhombohedral B (space group R-3m) and O₂ molecules.", "Magnetism: no moments survive from a start with parallel spins.", "Band gap (LDA): 4.97 eV, direct, at Γ."]}, "run_times": {"this_calculation": ["The learned potential PET-MAD, first guess at the structure, which DFT may not use (168 atoms): 5.6 min on 4 vCPUs (AMD EPYC).", "LDA single point, 3 runs (168 atoms): from 76 s to 3.0 min (both of those: 8 k-points, spin-polarised) on 16 vCPUs (Intel Xeon), summing to 6.3 min.", "LDA relaxation, 2 runs (168 atoms): 76 s (6 k-points, 5 steps) and 2.5 min (8 k-points, 6 steps) on 16 vCPUs (Intel Xeon).", "LDA single point with band energies, 2 runs (168 atoms, 8 k-points): 2.1 min (bands at 15 k-points) and 5.3 min (bands at 40 k-points) on 16 vCPUs.", "Together these used 5.0 vCPU-hours."]}}